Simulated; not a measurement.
{"formula": "BaZnMnSe3", "space_group": "Cmcm", "property": "band gap", "method": {"name": "HSE06, without phonons or spin–orbit coupling", "program": "dft", "known_error": "In our tests on eight chalcogenides of divalent manganese, HSE06 missed the measured gap by 0.3 eV on average, and was about 1 eV too narrow in the one oxide."}, "notes": ["Whether the gap is direct is judged in the zone of the magnetic cell, which is twice as large as the crystal's primitive cell and folds its bands.", "The remaining notes are on the crystal's structure and ground state.", "r²SCAN+rVV10 can choose the wrong magnetic order, or give one to a crystal that really has none."], "structure": {"cell": {"a": 4.112, "b": 13.949, "c": 10.289}, "sites": [["Ba", "4c", 0, 0.2488, 0.25], ["Zn", "4c", 0, 0.5322, 0.25], ["Mn", "4a", 0, 0, 0], ["Se", "4c", 0, 0.9322, 0.25], ["Se", "8f", 0, 0.371, 0.5547]], "relaxed_in": "r²SCAN+rVV10", "starting_structure": "a calculated one from the Open Quantum Materials Database"}, "values": {"band_gap_eV": 2.36, "gap_type": "direct", "least_direct_gap_eV": 2.36}, "ground_state": {"method": "r²SCAN+rVV10", "program": "dft", "energy_above_hull_meV_per_atom": 48, "band_gap_eV": 1.61, "magnetic_order": "antiferromagnetic"}, "run_times": {"this_property": ["HSE06 single point with band energies (24 atoms, 12 k-points, bands at 4 k-points, spin-polarised): 41 s on 32 vCPUs (AMD EPYC)."]}}